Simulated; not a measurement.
{"formula": "NiWO4", "space_group": "P2/c", "property": "a calculation that gave no result", "of": {"calculation": "a search for hops corrected by DFT", "settings": {"ion": "O", "by": "vacancy", "directions": 1}}, "method": {"name": "a search for hops corrected by DFT, for the crystal as relaxed in r²SCAN+U (U = 2.4 eV on Ni and 3 eV on W)", "program": "UPET 0.3.1, and the DFT code"}, "notes": ["The remaining notes are on the crystal's structure and ground state.", "In our tests on oxides of divalent Mn or Ni, the gap in r²SCAN with a U was mostly too narrow, by up to 1.8 eV.", "r²SCAN+U can choose the wrong magnetic order, or give one to a crystal that really has none."], "structure": {"cell": {"a": 4.611, "b": 5.674, "c": 4.918, "beta": 89.97}, "sites": [["Ni", "2e", 0, 0.158, 0.25], ["W", "2f", 0.5, 0.6799, 0.25], ["O", "4g", 0.2421, 0.1227, 0.5967], ["O", "4g", 0.2809, 0.392, 0.068]], "relaxed_in": "r²SCAN+U (U = 2.4 eV on Ni and 3 eV on W)", "starting_structure": "a measured one from the Crystallography Open Database"}, "ground_state": {"method": "r²SCAN+U", "program": "dft", "energy_above_hull_meV_per_atom": 0, "magnetic_order": "antiferromagnetic"}, "notes_on_the_results": {"notes": ["No barrier is given for O by vacancies, since DFT didn't settle the saddle in 10 steps from the learned potential's structure. The search ran in the learned potential PET-OMat, in a supercell of 48 atoms that repeats every 7.5 Å, with the crystal's lattice held. The vacancy is made by removing O²⁻, against a uniform background charge. As the potential relaxes it in this supercell, without DFT, the vacancy is lowest at O1. It is 0.16 eV higher at O2. In r²SCAN+U, O2 is the lowest, and O1 is 0.34 eV higher. Energies are counted from the vacancy's lowest form, and the potential's values, in the same supercell, are in brackets. Those values and all of the potential's other figures below come from structures that the potential relaxed and DFT didn't. The potential's figures are counted from its own lowest form, which it puts 0.16 eV below the one that is lowest in r²SCAN+U. The vacancy's hops calculated in r²SCAN+U are one from O2 to O2, of 2.46 Å, with its saddle at 0.07 eV (1.17); one from O2 to O1, of 2.78 Å, at 1.05 eV (1.63); one from O1 to O1, of 2.82 Å in the ac plane, at 1.28 eV (1.20); one from O2 to O2, of 2.75 Å in the bc plane, at 1.32 eV (1.64); one from O2 to O1, of 2.80 Å, at 1.41 eV (1.54); one from O2 to O1, of 2.76 Å, at 1.46 eV (1.73); one from O2 to O2, of 2.70 Å in the ac plane, at 1.54 eV (1.67); one from O1 to O1, of 2.69 Å in the ac plane, at 2.54 eV (1.54); one from O1 to O1, of 2.83 Å along ⟨012⟩, at 2.90 eV (1.57); one from O1 to O1, of 2.91 Å, at 2.91 eV (1.57); one from O2 to O1, of 2.93 Å, at 3.14 eV (2.10). DFT's steps broke off before they had settled the saddle at 3.14 eV, so that energy is only the last step's, and is no result. The potential's own energies, on structures that it relaxed and DFT didn't, give 1.54 eV in this supercell. Taken as they stand, DFT's give a path along c at 1.28 eV. That figure comes from a run that broke down, so it is no result. The potential's own figures are also in doubt, since the top of a hop that may decide the barrier changes from 1.63 to 1.10 eV between supercells of 48 and 288 atoms. So large a fall of the potential's barrier probably isn't an effect of the cell's size. In 16 of 18 such falls that we tested, the saddle had slid off as it was relaxed again in the larger cell. Within one search, any second potential only recalculates the energies, with no atom moved, and its figures aren't given here."]}, "run_times": {"this_calculation": ["The learned potential PET-OMat, relaxations and nudged elastic bands for a vacancy's hops, then single points of the smaller cell in MACE-MPA-0 (47 atoms, at least 11 paths, minima and saddles relaxed again with 287 atoms): 9.6 min on 16 vCPUs (AMD EPYC).", "The learned potential PET-OMat, finite-difference Hessian to precondition DFT's steps, 13 runs (47 atoms): 18 to 45 s each on 4 vCPUs, summing to 6.2 min.", "r²SCAN+U single point, 75 runs (47 atoms, 1 k-point, spin-polarised, charged cell): 13 to 43 s each on 4 vCPUs (AMD EPYC), summing to 26 min.", "Together these used 4.7 vCPU-hours."]}}